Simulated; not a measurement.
{"formula": "InTaO4", "space_group": "P2/c", "property": "an insulator's quasiparticle gap, as photoemission measures it", "method": {"name": "G₀W₀, starting from the crystal as relaxed in r²SCAN", "program": "dft", "settings": {"start": "PBE"}, "as_run": ["G₀W₀ from PBE, by the DFT code, on the structure that r²SCAN relaxed in the DFT code, with the screening's full dependence on frequency and without spin–orbit coupling or phonons."], "by_quantity": ["band gap, least direct gap: G₀W₀ from PBE"], "in_general": "One step of many-body perturbation theory corrects a starting functional's band edges for screened exchange and correlation. Excitons, phonons and spin–orbit coupling, which usually lower absorption edges, are left out. Started from r²SCAN it averaged 0.1 eV above 24 simple solids' measured gaps, and started from HSE06 0.3, scattering by 0.2. From r²SCAN, shallow filled d levels left gaps too narrow, by 1.4 eV in CuCl and 0.5 in ZnO, probably partly because our basis is incomplete. The DFT code calculates the quasiparticle levels. Our own scripts extrapolate them in plane waves and k-points, interpolate the corrections onto the crystal's denser bands, and for heavy atoms may estimate spin–orbit coupling from its effect in r²SCAN.", "caveats": ["One step of GW depends on its start. From PBE it usually leaves gaps too narrow, most with shallow filled d levels, or where it more than doubles PBE's gap."]}, "notes": ["G₀W₀ from PBE, by the DFT code, on the structure that r²SCAN relaxed in the DFT code, with the screening's full dependence on frequency and without spin–orbit coupling or phonons."], "caution": "Some of these results are doubtful; see the notes after them.", "values": {"band_gap_by_G₀W₀_from_PBE_in_eV": 5.41, "least_direct_gap_by_G₀W₀_from_PBE_in_eV": 5.62, "excess_of_the_least_direct_gap_over_the_band_gap_by_G₀W₀_from_PBE_in_eV": 0.21}, "structure": {"cell": {"a": 4.842, "b": 5.799, "c": 5.168, "beta": 91.31}, "sites": [["In", "2e", 0, 0.1771, 0.25], ["Ta", "2f", 0.5, 0.6732, 0.25], ["O", "4g", 0.2404, 0.1202, 0.5993], ["O", "4g", 0.2856, 0.397, 0.0633]], "relaxed_in": "r²SCAN", "starting_structure": "a measured one from the Crystallography Open Database"}, "notes_on_the_results": {"notes": ["Band gap by G₀W₀: 5.41 eV, indirect, from a point near k = (0.33, 0, −0.26) to a point near k = (0.13, 0, 0.45). The least direct gap is 5.62 eV, at a point near k = (0.09, 0, 0.4). Here k is in the reciprocal axes of the conventional cell.", "In PBE, G₀W₀'s two edge states lie 3.71 eV apart. With bare exact exchange in place of PBE's exchange and correlation they would lie 14.1 eV apart, so screening takes back 8.7 eV. The quasiparticles' weights Z are 0.75 at the top and 0.81 at the bottom.", "Convergence: 32 k-points, with the screening and the empty bands cut off at 100 eV, give an unconverged 5.13 eV. Extrapolating the mesh, from 16 and 32 points, changes that by 0.00 eV. Extrapolating the basis, by runs with harder PAW files and cutoffs of up to 260 eV on a coarser mesh, and by a remainder that is fitted to higher cutoffs in small cells, changes it by +0.28 eV. An edge lies between the mesh's points, where the correction is interpolated. The numerical error is about ±0.08 eV, mostly from the basis.", "Spin–orbit coupling changes r²SCAN's gap by under 0.02 eV."], "on_the_method": {"caveats": ["An edge lies between the mesh's points, where the correction is interpolated. The numerical error is about ±0.08 eV, mostly from the basis."], "uncertainty_of_the_calculation": {"band gap": "0.08 eV"}}}, "run_times": {"this_calculation": ["G₀W₀@PBE quasiparticle energies with their ground state, 5 runs (12 atoms): from 24 s (4 k-points, 379 bands, 100 eV screening cutoff) to 5.7 min (32 k-points, 379 bands, 100 eV screening cutoff) on 4 vCPUs (AMD EPYC), summing to 12 min.", "G₀W₀@PBE quasiparticle energies with their ground state (12 atoms, 4 k-points, 1,453 bands, 260 eV screening cutoff): 6.8 min on 16 vCPUs (Intel Xeon).", "r²SCAN single point with band energies, 2 runs (12 atoms, 72 k-points): 7 s (bands at 5 k-points) and 11 s (bands at 9 k-points) on 4 vCPUs (Intel Xeon).", "r²SCAN+SOC single point with band energies (12 atoms, 72 k-points, with a search for the band edges over many further k-points): 9 s on 16 vCPUs (AMD EPYC).", "Together these used 2.6 vCPU-hours."]}}